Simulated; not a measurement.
{"formula": "Ni6Al2B", "space_group": "Fm-3m", "property": "plasma frequency and Fermi velocity", "method": {"name": "r²SCAN", "program": "The DFT code and BoltzTraP2 26.3.1", "known_error": "In our tests on 28 metals, its plasma frequencies missed the measured ones by 13% in the median and were mostly too high, most of all in the magnets Fe and FeSn, at 1.7 and 2.6 times the measured."}, "notes": ["BoltzTraP2 interpolated the bands from 84 irreducible k-points. The sums over the Fermi surface are at 300 K, without spin–orbit coupling. The plasma frequency is Drude's, unscreened. All electrons are taken to have one mean free path λ, which isn't calculated. Correlations that make electrons heavier are left out."], "values": {"plasma_frequency_eV": 3.54, "rms_fermi_velocity_1e5_m_per_s": 3.0, "resistivity_times_mean_free_path_1e-16_ohm_m2": 13.6}, "structure": {"cell": {"a": 7.259}, "sites": [["Ni", "24e", 0.26, 0, 0], ["Al", "8c", 0.25, 0.25, 0.25], ["B", "4a", 0, 0, 0]], "relaxed_in": "r²SCAN", "starting_structure": "a calculated one from the Alexandria database"}, "ground_state": {"method": "r²SCAN", "program": "dft", "energy_above_hull_meV_per_atom": 13, "magnetic_order": "none"}, "notes_on_the_results": {"notes": ["On their own k-mesh, these sums have 0.57 states per eV and atom at the Fermi level."]}, "run_times": {"this_property": ["r²SCAN single point with band energies, 2 runs (9 atoms, 8×8×8 k-mesh): 10 s (bands at 35 k-points) and 13 s (bands at 84 k-points) on 4 vCPUs (AMD EPYC).", "r²SCAN single point with band energies (9 atoms, 8×8×8 k-mesh, bands at 320 k-points): 11 s on 16 vCPUs (AMD EPYC).", "BoltzTraP2, band interpolation and Boltzmann transport, 2 runs (9 atoms, 5 bands): 6 s (35 irreducible k-points) and 6 s (84 irreducible k-points) on 4 vCPUs (AMD EPYC).", "Together these used 5.3 vCPU-minutes."]}}